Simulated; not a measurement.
{"formula": "LaVO4", "space_group": "P2_1/c", "property": "the optical frequencies, with the atoms that move in each", "method": {"name": "lattice dynamics at Γ, starting from the crystal as relaxed in revTPSS", "program": "VASP 6.6.1", "run_in": "revTPSS", "as_run": ["VASP calculated the vibrations at Γ from displacements in revTPSS, for the relaxed crystal."], "in_general": "The harmonic frequencies at the zone centre of the primitive cell are calculated in the ground state's own method and magnetic order, for a metal or an insulator. They leave out the longitudinal shift, anharmonicity and the rest of the zone, so they can't show that a crystal is stable. Against 15 or more crystals' measurements, r²SCAN's and HSE06's highest frequency was typically 2 or 3% off, more if soft. Our DFT code gives the force constants, or VASP the forces on displaced atoms, from which our own scripts take them. The scripts impose the crystal's symmetry and the acoustic sum rule, and find the modes."}, "notes": ["VASP calculated the vibrations at Γ from displacements in revTPSS, for the relaxed crystal."], "structure": {"cell": {"a": 6.706, "b": 7.292, "c": 8.393, "beta": 125.56}, "sites": [["La", "4e", 0.1744, 0.1572, 0.2788], ["V", "4e", 0.3134, 0.6659, 0.1981], ["O", "4e", 0.108, 0.6554, 0.6135], ["O", "4e", 0.1812, 0.0021, 0.7544], ["O", "4e", 0.3424, 0.6074, 0.0158], ["O", "4e", 0.3894, 0.222, 0.119]], "relaxed_in": "revTPSS", "starting_structure": "a measured one from the Crystallography Open Database"}, "values": {"lowest_optical_vibration_at_Γ_in_cm⁻¹": 65, "highest_vibration_at_Γ_without_the_longitudinal_shift_in_cm⁻¹": 874}, "notes_on_the_results": {"notes": ["Optical vibrations at Γ in cm⁻¹, each with the element that has the largest share of its kinetic energy: 65 (69% La), 76 (76% La), 78 (76% La), 86 (73% La), 94 (60% La), 95 (54% O), 101 (79% La), 104 (83% La), 115 (82% La), 120 (65% O), 122 (60% O), 125 (76% La), 130 (49% O), 142 (70% O), 151 (76% O), 154 (49% O), 156 (62% O), 158 (91% O), 163 (38% La), 165 (39% V), 168 (50% La), 185 (46% O), 189 (75% O), 197 (81% O), 202 (55% O), 218 (86% O), 221 (83% O), 225 (76% O), 228 (77% O), 239 (74% O), 249 (80% O), 251 (97% O), 252 (94% O), 280 (88% O), 290 (92% O), 292 (81% O), 298 (95% O), 317 (84% O), 318 (94% O), 336 (96% O), 348 (87% O), 357 (95% O), 360 (94% O), 379 (95% O), 380 (89% O), 383 (88% O), 389 (90% O), 417 (79% O), 418 (94% O), 425 (72% O), 428 (76% O), 429 (95% O), 468 (81% O), 761 (65% O), 763 (67% O), 767 (65% O), 781 (67% O), 785 (65% O), 786 (68% O), 804 (70% O), 812 (71% O), 824 (70% O), 829 (78% O), 833 (69% O), 845 (98% O), 846 (86% O), 856 (98% O), 863 (84% O), 874 (78% O). In a polar crystal these are the transverse frequencies.", "Each element's frequency in cm⁻¹, if one of its atoms moved in every primitive cell, all in step, with the other atoms held, as a root mean square over sites and directions: La 127, V 503 and O 480. The root mean square of all the frequencies at Γ, with the three acoustic ones as zero, is 445 cm⁻¹."]}, "run_times": {"this_calculation": ["VASP, revTPSS forces in one displaced cell for Γ phonons, 36 runs (24 atoms, 36 k-points): 10 min to 3.2 h each on 16 vCPUs, summing to 30 h."]}}